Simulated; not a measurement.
{"formula": "Zn3Ti2O7", "space_group": "Cmc2_1", "property": "infrared spectrum", "method": {"name": "r²SCAN, from the harmonic vibrations at Γ and the Born charges", "program": "dft", "known_error": "In our tests of r²SCAN on 200 measured infrared and Raman lines of 41 crystals, half of the frequencies were within 1.6% and nine in ten within 7%, soft ones worst, but no intensity was compared with a measurement."}, "notes": ["By symmetry, the optical modes are 17A2, seen in Raman spectra alone; and 18A1 + 16B1 + 18B2, seen in both Raman and infrared spectra.", "Only a few kinds of bond are examined in naming a mode's motion, so it may also stretch others.", "The lines are at their harmonic, transverse frequencies. Stability away from Γ wasn't calculated. Intensities are areas, averaged over directions and for a mole of the formula as it's written. A relative one has the largest as 100, and is null where symmetry forbids the line. Brackets give the direction of the field that is absorbed. Only the main shares of the kinetic energy are given.", "The remaining notes are on the crystal's structure and ground state.", "The gap in r²SCAN is typically 20 to 30% too narrow, by our tests."], "structure": {"cell": {"a": 18.09, "b": 5.168, "c": 5.225}, "sites": [["Zn", "4a", 0, 0.2442, 0], ["Zn", "8b", 0.1991, 0.2717, 0.0772], ["Ti", "8b", 0.1037, 0.2527, 0.5421], ["O", "4a", 0, 0.1319, 0.5875], ["O", "8b", 0.0779, 0.4283, 0.2042], ["O", "8b", 0.1299, 0.0777, 0.8441], ["O", "8b", 0.2046, 0.3588, 0.4567]], "relaxed_in": "r²SCAN", "starting_structure": "a calculated one from the Alexandria database"}, "values": {"infrared_active_lines": 52, "strongest_line_cm-1": 206, "its_intensity_km_per_mol": 2281, "total_intensity_km_per_mol": 17267, "highest_polar_longitudinal_frequency_cm-1": 746, "lines": [{"frequency_cm-1": 64, "symmetry": "B1 (∥ a)", "relative_intensity": 10, "raman_active": true, "kinetic_energy": "O 60%, Zn 24%, Ti 17%"}, {"frequency_cm-1": 68, "symmetry": "A1 (∥ c)", "relative_intensity": 2, "raman_active": true, "kinetic_energy": "Zn 62%, O 26%"}, {"frequency_cm-1": 97, "symmetry": "A2", "relative_intensity": null, "raman_active": true, "kinetic_energy": "Ti 52%, Zn 38%"}, {"frequency_cm-1": 101, "symmetry": "B2 (∥ b)", "relative_intensity": 0, "raman_active": true, "kinetic_energy": "Zn 85%"}, {"frequency_cm-1": 107, "symmetry": "A1 (∥ c)", "relative_intensity": 7, "raman_active": true, "kinetic_energy": "Zn 92%"}, {"frequency_cm-1": 114, "symmetry": "A2", "relative_intensity": null, "raman_active": true, "kinetic_energy": "Zn 81%"}, {"frequency_cm-1": 117, "symmetry": "B1 (∥ a)", "relative_intensity": 4, "raman_active": true, "kinetic_energy": "Zn 53%, Ti 38%"}, {"frequency_cm-1": 118, "symmetry": "B2 (∥ b)", "relative_intensity": 58, "raman_active": true, "kinetic_energy": "Ti 44%, Zn 43%"}, {"frequency_cm-1": 131, "symmetry": "B2 (∥ b)", "relative_intensity": 0, "raman_active": true, "kinetic_energy": "Zn 84%"}, {"frequency_cm-1": 131, "symmetry": "A2", "relative_intensity": null, "raman_active": true, "kinetic_energy": "Zn 73%"}, {"frequency_cm-1": 138, "symmetry": "A1 (∥ c)", "relative_intensity": 8, "raman_active": true, "kinetic_energy": "Zn 74%, O 22%"}, {"frequency_cm-1": 145, "symmetry": "A2", "relative_intensity": null, "raman_active": true, "kinetic_energy": "Zn 48%, Ti 43%"}, {"frequency_cm-1": 150, "symmetry": "A2", "relative_intensity": null, "raman_active": true, "kinetic_energy": "Zn 69%, Ti 18%"}, {"frequency_cm-1": 153, "symmetry": "A1 (∥ c)", "relative_intensity": 11, "raman_active": true, "kinetic_energy": "Ti 48%, Zn 41%"}, {"frequency_cm-1": 161, "symmetry": "B1 (∥ a)", "relative_intensity": 3, "raman_active": true, "kinetic_energy": "Zn 65%, Ti 27%"}, {"frequency_cm-1": 175, "symmetry": "B2 (∥ b)", "relative_intensity": 32, "raman_active": true, "kinetic_energy": "Zn 69%, Ti 25%"}, {"frequency_cm-1": 177, "symmetry": "B1 (∥ a)", "relative_intensity": 39, "raman_active": true, "kinetic_energy": "Zn 67%, O 21%"}, {"frequency_cm-1": 184, "symmetry": "A1 (∥ c)", "relative_intensity": 44, "raman_active": true, "kinetic_energy": "Zn 63%, O 34%"}, {"frequency_cm-1": 185, "symmetry": "B2 (∥ b)", "relative_intensity": 26, "raman_active": true, "kinetic_energy": "Zn 53%, O 44%"}, {"frequency_cm-1": 187, "symmetry": "A2", "relative_intensity": null, "raman_active": true, "kinetic_energy": "O 67%, Zn 22%"}, {"frequency_cm-1": 194, "symmetry": "B1 (∥ a)", "relative_intensity": 2, "raman_active": true, "kinetic_energy": "Zn 70%, Ti 26%"}, {"frequency_cm-1": 206, "symmetry": "A1 (∥ c)", "relative_intensity": 100, "raman_active": true, "kinetic_energy": "O 48%, Zn 29%, Ti 23%"}, {"frequency_cm-1": 209, "symmetry": "B2 (∥ b)", "relative_intensity": 45, "raman_active": true, "kinetic_energy": "Zn 58%, O 30%"}, {"frequency_cm-1": 217, "symmetry": "A1 (∥ c)", "relative_intensity": 0, "raman_active": true, "kinetic_energy": "O 59%, Zn 25%, Ti 17%"}, {"frequency_cm-1": 251, "symmetry": "B2 (∥ b)", "relative_intensity": 5, "raman_active": true, "kinetic_energy": "O 83%"}, {"frequency_cm-1": 256, "symmetry": "A2", "relative_intensity": null, "raman_active": true, "kinetic_energy": "Ti 51%, Zn 25%, O 23%"}, {"frequency_cm-1": 268, "symmetry": "B1 (∥ a)", "relative_intensity": 4, "raman_active": true, "kinetic_energy": "O 64%, Zn 19%, Ti 18%"}, {"frequency_cm-1": 288, "symmetry": "B1 (∥ a)", "relative_intensity": 5, "raman_active": true, "kinetic_energy": "O 68%, Ti 21%"}, {"frequency_cm-1": 290, "symmetry": "A1 (∥ c)", "relative_intensity": 0, "raman_active": true, "kinetic_energy": "O 83%, Zn 17%"}, {"frequency_cm-1": 292, "symmetry": "A2", "relative_intensity": null, "raman_active": true, "kinetic_energy": "O 79%, Zn 19%"}, {"frequency_cm-1": 309, "symmetry": "A1 (∥ c)", "relative_intensity": 37, "raman_active": true, "kinetic_energy": "O 50%, Ti 44%"}, {"frequency_cm-1": 322, "symmetry": "B1 (∥ a)", "relative_intensity": 50, "raman_active": true, "kinetic_energy": "O 42%, Ti 38%, Zn 20%"}, {"frequency_cm-1": 327, "symmetry": "A1 (∥ c)", "relative_intensity": 9, "raman_active": true, "kinetic_energy": "O 83%", "motion": "stretches Zn–O"}, {"frequency_cm-1": 328, "symmetry": "B2 (∥ b)", "relative_intensity": 5, "raman_active": true, "kinetic_energy": "O 60%, Ti 31%"}, {"frequency_cm-1": 328, "symmetry": "A2", "relative_intensity": null, "raman_active": true, "kinetic_energy": "O 79%", "motion": "stretches Zn–O and Ti–O"}, {"frequency_cm-1": 335, "symmetry": "B2 (∥ b)", "relative_intensity": 28, "raman_active": true, "kinetic_energy": "Ti 57%, O 41%", "motion": "stretches Ti–O"}, {"frequency_cm-1": 337, "symmetry": "B1 (∥ a)", "relative_intensity": 45, "raman_active": true, "kinetic_energy": "O 85%", "motion": "stretches Zn–O"}, {"frequency_cm-1": 359, "symmetry": "A2", "relative_intensity": null, "raman_active": true, "kinetic_energy": "Ti 50%, O 44%"}, {"frequency_cm-1": 362, "symmetry": "A1 (∥ c)", "relative_intensity": 6, "raman_active": true, "kinetic_energy": "Ti 42%, O 40%, Zn 19%"}, {"frequency_cm-1": 369, "symmetry": "B2 (∥ b)", "relative_intensity": 18, "raman_active": true, "kinetic_energy": "O 71%, Ti 17%", "motion": "stretches Zn–O"}, {"frequency_cm-1": 379, "symmetry": "B1 (∥ a)", "relative_intensity": 26, "raman_active": true, "kinetic_energy": "Ti 49%, O 48%", "motion": "stretches Ti–O"}, {"frequency_cm-1": 381, "symmetry": "B2 (∥ b)", "relative_intensity": 15, "raman_active": true, "kinetic_energy": "O 67%, Ti 24%"}, {"frequency_cm-1": 397, "symmetry": "A1 (∥ c)", "relative_intensity": 3, "raman_active": true, "kinetic_energy": "O 85%", "motion": "stretches Ti–O and Zn–O"}, {"frequency_cm-1": 413, "symmetry": "A2", "relative_intensity": null, "raman_active": true, "kinetic_energy": "O 78%, Ti 22%", "motion": "stretches Ti–O"}, {"frequency_cm-1": 424, "symmetry": "B1 (∥ a)", "relative_intensity": 0, "raman_active": true, "kinetic_energy": "O 96%", "motion": "stretches Zn–O"}, {"frequency_cm-1": 440, "symmetry": "B2 (∥ b)", "relative_intensity": 0, "raman_active": true, "kinetic_energy": "O 89%", "motion": "stretches Zn–O"}, {"frequency_cm-1": 440, "symmetry": "A1 (∥ c)", "relative_intensity": 1, "raman_active": true, "kinetic_energy": "O 96%", "motion": "stretches Zn–O"}, {"frequency_cm-1": 452, "symmetry": "B1 (∥ a)", "relative_intensity": 0, "raman_active": true, "kinetic_energy": "O 97%", "motion": "stretches Ti–O and Zn–O"}, {"frequency_cm-1": 458, "symmetry": "A1 (∥ c)", "relative_intensity": 9, "raman_active": true, "kinetic_energy": "O 82%, Ti 16%", "motion": "stretches Ti–O"}, {"frequency_cm-1": 474, "symmetry": "A2", "relative_intensity": null, "raman_active": true, "kinetic_energy": "O 93%", "motion": "stretches Ti–O"}, {"frequency_cm-1": 476, "symmetry": "B2 (∥ b)", "relative_intensity": 7, "raman_active": true, "kinetic_energy": "O 78%, Ti 18%", "motion": "stretches Zn–O"}, {"frequency_cm-1": 485, "symmetry": "A2", "relative_intensity": null, "raman_active": true, "kinetic_energy": "O 96%", "motion": "stretches Zn–O"}, {"frequency_cm-1": 487, "symmetry": "B1 (∥ a)", "relative_intensity": 23, "raman_active": true, "kinetic_energy": "O 92%", "motion": "stretches Ti–O and Zn–O"}, {"frequency_cm-1": 504, "symmetry": "B2 (∥ b)", "relative_intensity": 4, "raman_active": true, "kinetic_energy": "O 86%", "motion": "stretches Zn–O and Ti–O"}, {"frequency_cm-1": 504, "symmetry": "A2", "relative_intensity": null, "raman_active": true, "kinetic_energy": "O 91%", "motion": "stretches Ti–O"}, {"frequency_cm-1": 506, "symmetry": "A1 (∥ c)", "relative_intensity": 2, "raman_active": true, "kinetic_energy": "O 98%", "motion": "stretches Zn–O"}, {"frequency_cm-1": 510, "symmetry": "B2 (∥ b)", "relative_intensity": 4, "raman_active": true, "kinetic_energy": "O 98%", "motion": "stretches Zn–O and Ti–O"}, {"frequency_cm-1": 525, "symmetry": "B1 (∥ a)", "relative_intensity": 17, "raman_active": true, "kinetic_energy": "O 97%", "motion": "stretches Zn–O"}, {"frequency_cm-1": 532, "symmetry": "A2", "relative_intensity": null, "raman_active": true, "kinetic_energy": "O 99%", "motion": "stretches Ti–O"}, {"frequency_cm-1": 547, "symmetry": "A1 (∥ c)", "relative_intensity": 20, "raman_active": true, "kinetic_energy": "O 87%", "motion": "stretches Ti–O"}, {"frequency_cm-1": 551, "symmetry": "B2 (∥ b)", "relative_intensity": 3, "raman_active": true, "kinetic_energy": "O 98%", "motion": "stretches Zn–O"}, {"frequency_cm-1": 552, "symmetry": "A2", "relative_intensity": null, "raman_active": true, "kinetic_energy": "O 96%", "motion": "stretches Zn–O"}, {"frequency_cm-1": 576, "symmetry": "A1 (∥ c)", "relative_intensity": 5, "raman_active": true, "kinetic_energy": "O 84%", "motion": "stretches Ti–O and Zn–O"}, {"frequency_cm-1": 582, "symmetry": "B1 (∥ a)", "relative_intensity": 0, "raman_active": true, "kinetic_energy": "O 84%, Ti 16%", "motion": "stretches Ti–O"}, {"frequency_cm-1": 582, "symmetry": "B2 (∥ b)", "relative_intensity": 10, "raman_active": true, "kinetic_energy": "O 95%", "motion": "stretches Ti–O and Zn–O"}, {"frequency_cm-1": 674, "symmetry": "A1 (∥ c)", "relative_intensity": 1, "raman_active": true, "kinetic_energy": "O 78%, Ti 22%", "motion": "stretches Ti–O"}, {"frequency_cm-1": 679, "symmetry": "B1 (∥ a)", "relative_intensity": 0, "raman_active": true, "kinetic_energy": "O 96%", "motion": "stretches Ti–O"}, {"frequency_cm-1": 746, "symmetry": "B2 (∥ b)", "relative_intensity": 0, "raman_active": true, "kinetic_energy": "O 98%", "motion": "stretches Ti–O"}, {"frequency_cm-1": 757, "symmetry": "A2", "relative_intensity": null, "raman_active": true, "kinetic_energy": "O 99%", "motion": "stretches Ti–O"}]}, "ground_state": {"method": "r²SCAN", "program": "dft", "energy_above_hull_meV_per_atom": 68, "magnetic_order": "none"}, "notes_on_the_results": {"notes": ["The Born charges, as means over directions and each element's atoms, are 2.39 for Zn, 6.14 for Ti and −2.78 for O. A line's dipole needn't follow from the mean Born charges, since their principal values run from −4.98 to −1.69 for O."]}, "run_times": {"this_property": ["r²SCAN DFPT Γ-point phonons, permittivity and Born charges with their ground state (24 atoms, 36 k-points, further k-points of its own for the field's response): 2.6 min on 4 vCPUs (AMD EPYC 9R45)."]}}